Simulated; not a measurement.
{"step": "Mo((CH3)3CN)2(NH2)* → Mo((CH3)3CN)(NH2)* + (CH3)3CN*", "face": "β-Mo₂N(001)", "about": "Part of a network of reactions for the thermal atomic layer deposition of Mo2N on itself. The slab was cut from the crystal at rev-vdW-DF2's lattice (a = 4.244, c = 7.987 Å), and is 10.3 Å thick, with its lowest 67% of atoms held and Mo and N outermost. In rev-vdW-DF2 it had the lowest surface energy of 12 endings with the film's own formula, of 8 low-index faces that aren't polar, each in its smallest cell. In rev-vdW-DF2's tests of this slab with Cl, CO and an adatom, a finer k-mesh than the energies' moved an energy of adsorption by up to 0.03 eV (1.3%), a wider cell (where the site was the same) by 0.01 eV (0.4%), and more held layers by 0.01 eV (0.6%), where the percentages are of those energies' mean size. In rev-vdW-DF2 3.5% of the bulk crystal's phonon modes are imaginary, down to 125i cm⁻¹, so it may distort, though this slab didn't. By that functional's static energies this ending would take up more N wherever the film is stable, so a lone fragment here binds to a face that would probably be partly covered. Vibrations are taken on a rigid slab, so by the reduced mass the stretch of a bond to one of its N, other than H's, can be a quarter or more too low. The film is taken to be this form of the crystal, though it may grow in another, or be amorphous.", "method": "Plane-wave PAW DFT in our DFT code. rev-vdW-DF2 made the structures and vibrations, from starts that learned potentials proposed, and r²SCAN+rVV10, optB88-vdW and RPBE are single points on those structures. optB88-vdW is close kin to rev-vdW-DF2, so their agreement shows little, and RPBE has no dispersion, so it binds large fragments too weakly. A star marks what is adsorbed. Each fragment is alone in its cell on a clean face, where a film that grows is crowded and rough. Energies are electronic, with no zero-point energy unless they say so. The slab is Mo108N54, with its lowest 108 atoms held, in a cell of 1.62 nm² by 27.5 Å, with a dipole correction. Its k-mesh is 2×2 shifted for structures and 2×2 shifted for energies, which are extrapolated from a Gaussian smearing of 0.2 eV. Each energy had a search for lower electronic states. rev-vdW-DF2's also tested for a magnet, and the other methods have spin only where it found one. Wavenumbers are with the slab held still, so by the reduced mass the stretch of a bond to one of its atoms is too low, by up to about half where that atom is much the lighter. Reactants and products are each at their lowest found, and apart, from runs that aren't among those timed here. Atoms count as bonded within 1.22 times the sum of their covalent radii plus 0.1 Å, and hollows of different stacking aren't told apart.", "search": "The learned potential PET-MAD began 18 scans and 40 guesses with the bonds half made, and refined the lowest, which it also tried at 24 other places. Another learned potential climbed from 32 copies of the lowest tops. DFT tried 4 of the lowest paths, and a lower one may exist. Moves between sites and conformers are taken to be faster than the step. One calculator jumped between all these structures, which is the likely cause of any warning on its trajectory's energy.", "known_errors": ["Against 15 barriers of small molecules on Ru, Rh, Ir and NiAl, derived from measurements (three are those of functionals that match molecular beams, one of them RPBE), the mean absolute error was 0.41 eV (46% of the mean size) in rev-vdW-DF2, 0.50 (55%) in r²SCAN+rVV10, 0.35 (39%) in optB88-vdW and 0.16 (18%) in RPBE. On average rev-vdW-DF2 put the 7 from the gas 0.56 eV (77%) too low, the 5 splittings on the surface 0.29 eV (31%) too low and the 3 recombinations 0.28 eV (22%) too high. In rev-vdW-DF2, 29 differences between them of over 0.2 eV (0.87 on average) were 58% off, and 86% had the right sign. So rev-vdW-DF2 missed our pass mark (0.2 eV and 25%, with differences under 50% off and 85% right in sign). RPBE met it. Trends between faces are barely tested. No measured case had a halogen, a precursor or a large ligand, or was on Mo or a silicide.", "In all 26 whole reactions that were checked against tabulated enthalpies (of metal halides, carbonyls and RuO₄), all four methods put the way from the gaseous precursor to the film too far uphill, by a mean 1.6 to 1.9 eV a molecule (47% to 57% of the mean size). Their spread doesn't show this error, and how it's shared among the steps is unknown.", "A random 162 steps were searched again on PET-MAD alone, about three times as hard and from another seed. In rev-vdW-DF2 its top was over 0.1 eV lower (about 14% of a typical barrier) in 24, and that much higher in 11. Only 10 of the lower ones were converged saddles that lead to the products, and those were at most 0.5 eV lower.", "As a test of the program alone, VASP made r²SCAN+rVV10 single points on the same structures for 1099 steps of smaller fragments without spin. Its barriers differed from our DFT code's by a mean 0.004 eV (0.6% of their mean size), and by at most 0.03."], "outcome": "On the lowest proposed path DFT couldn't converge this step's saddle, so the barrier is only an estimate, which may be too high or too low. The top is no stationary point: DFT relaxed it with its reacting coordinates held where PET-MAD's path was highest, and with springs on any other bond within the adsorbate that was about to part. ", "reaction_energy_eV": {"rev-vdW-DF2": -0.13, "r²SCAN+rVV10": -0.02, "optB88-vdW": -0.08, "RPBE": -0.06, "range": "0.11 eV, of values near zero (0.11 eV without RPBE)", "signs": "too near zero to tell"}, "in_rev-vdW-DF2": {"apart": {"Mo((CH3)3CN)2(NH2)*": "Mo to 4 Mo; N to 1 Mo (×3)", "Mo((CH3)3CN)(NH2)*": "Mo to 4 Mo; N to 1 Mo (×2)", "(CH3)3CN*": "N to 4 Mo"}, "at_the_top": {"bonds_to_the_slab_Å": {"Mo1–Mo(s)": [2.54, 2.76, 2.76, 2.87], "N15–Mo(s)": [1.8], "N29–Mo(s)": [2.06], "N30–Mo(s)": [2.17]}, "own_bonds_Å": {"C2–C6": 1.54, "C6–C7": 1.54, "C6–C11": 1.54, "C6–N15": 1.44, "C16–C20": 1.53, "C20–C21": 1.54, "C20–C25": 1.54, "Mo1–N29": 1.89, "C20–N29": 1.46, "Mo1–N30": 2.12}, "bader_charge_e": -1.11, "bader_charges_e": {"Mo1": 0.89, "C2": 0.01, "C6": 0.4, "C7": 0.02, "C11": 0.01, "N15": -1.06, "C16": 0.02, "C20": 0.39, "C21": -0.03, "C25": 0.01, "N29": -1.11, "N30": -1.19}, "work_function_eV": {"clean": 4.16, "with_it": 3.27}, "d_band_centre_of_the_bonded_atoms_when_clean_eV": -0.31, "largest_move_of_a_slab_atom_Å": 0.29, "structure_Å": "Mo1 0.00 0.00 1.58; C2 -0.62 4.57 3.12; H3 -0.46 5.14 4.05; H4 -0.54 5.26 2.27; H5 -1.64 4.16 3.14; C6 0.42 3.44 2.99; C7 0.33 2.53 4.23; H8 0.58 3.08 5.14; H9 1.03 1.68 4.14; H10 -0.69 2.13 4.33; C11 1.83 4.05 2.90; H12 1.88 4.77 2.05; H13 2.08 4.62 3.81; H14 2.60 3.28 2.75; N15 0.15 2.68 1.79; C16 -3.59 1.04 3.15; H17 -4.27 0.93 4.01; H18 -4.19 1.31 2.26; H19 -2.89 1.87 3.35; C20 -2.82 -0.26 2.88; C21 -3.81 -1.39 2.54; H22 -4.46 -1.63 3.39; H23 -4.49 -1.02 1.73; H24 -3.27 -2.31 2.25; C25 -2.02 -0.69 4.13; H26 -1.29 0.09 4.40; H27 -1.48 -1.63 3.93; H28 -2.68 -0.84 4.99; N29 -1.88 -0.05 1.78; N30 2.10 0.12 1.90; H31 2.60 -0.70 2.27; H32 2.50 0.96 2.32; Mo(s) -2.05 0.13 -0.27; Mo(s) 2.19 0.17 -0.27; Mo(s) 0.13 -1.83 -0.17; Mo(s) 0.08 2.28 0.03"}}, "notes": ["Whatever has over nine atoms other than H is in a wider cell than the rest. Each energy is taken against its own cell's clean slab."], "doubts": ["Some of these results are doubtful; see the notes after them."], "notes_on_the_results": {"doubts": ["Mo((CH3)3CN)2(NH2)* had the program's warning on its electronic state: density in vacuum.", "Mo((CH3)3CN)(NH2)* had the program's warning on its electronic state: density in vacuum.", "The top had the program's warning on its electronic state: density in vacuum."]}, "run_times": ["a search for a fragment's poses with the learned potential PET-MAD (194 atoms): 1,768 s on 16 vCPUs (Intel Xeon).", "a search for a step's saddles with the learned potential PET-MAD (194 atoms): 3,262 s on 16 vCPUs (AMD EPYC).", "rev-vdW-DF2 search for a saddle and its ends in our DFT code, with the learned potential PET-MAD choosing the steps (194 atoms): 22,555 s on 16 vCPUs (Intel Xeon).", "rev-vdW-DF2 relaxation of a slab in our DFT code (162 atoms): 446 s on 16 vCPUs (Intel Xeon).", "rev-vdW-DF2 single point on a slab in our DFT code, with a search for lower electronic states, 3 runs (162 to 194 atoms): 73 to 807 s each on 16 vCPUs (AMD EPYC, Intel Xeon).", "r²SCAN+rVV10 single point on a slab in our DFT code, with a search for lower electronic states, 2 runs (162 to 194 atoms): 229 to 258 s each on 16 vCPUs (AMD EPYC).", "optB88-vdW single point on a slab in our DFT code, with a search for lower electronic states, 2 runs (162 to 194 atoms): 88 to 149 s each on 16 vCPUs (AMD EPYC, Intel Xeon).", "RPBE single point on a slab in our DFT code, with a search for lower electronic states, 2 runs (162 to 194 atoms): 68 to 131 s each on 16 vCPUs (AMD EPYC).", "searches for saddles and their ends with a learned potential, and not DFT (194 atoms): 41 s on one shared H100.", "rev-vdW-DF2 force constants of an adsorbate by finite differences in our DFT code, 6 runs (194 atoms): 1,641 to 3,821 s each on 16 vCPUs (AMD EPYC, Intel Xeon)."]}